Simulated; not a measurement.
{"formula": "LaAs2", "space_group": "Cc", "property": "point defect", "of": {"defect": "N on As's site", "site": ["As", "4a", 0.2029, 0.3772, 0.0967]}, "method": {"name": "r²SCAN supercell at one k-point, searched from several starting structures in PBEsol, corrected for its size, and set against HSE06's band edges", "program": "VASP 6.6.1, with our DFT code for the band edges and the permittivity, and pydefect 0.10.1 for the correction"}, "notes": ["An electron that might trap itself beside it wasn't sought. Only the nearest neighbours are listed, so longer bonds may be left out."], "caution": "Some of these results are doubtful; see the notes after them.", "values": {"stable_charges": null, "transition_levels": null, "formation_energy_with_fermi_level_at_valence_band_top_eV": null, "formation_energy_with_fermi_level_in_mid_gap_eV": null}, "structure": {"cell": {"a": 12.981, "b": 14.556, "c": 9.155, "beta": 134.81}, "sites": [["La", "4a", 0, 0.0405, 0], ["La", "4a", 0.1048, 0.4584, 0.304], ["La", "4a", 0.1833, 0.2218, 0.6023], ["La", "4a", 0.3898, 0.1973, 0.2067], ["As", "4a", 0.0803, 0.1286, 0.7864], ["As", "4a", 0.2029, 0.3772, 0.0967], ["As", "4a", 0.2926, 0.1274, 0.4276], ["As", "4a", 0.3136, 0.0256, 0.6752], ["As", "4a", 0.3201, 0.3735, 0.9687], ["As", "4a", 0.3947, 0.3725, 0.6937], ["As", "4a", 0.479, 0.1188, 0.9879], ["As", "4a", 0.4858, 0.2477, 0.6289]], "relaxed_in": "r²SCAN", "starting_structure": "a measured one from the Crystallography Open Database"}, "ground_state": {"method": "r²SCAN", "program": "our DFT code", "energy_above_hull_meV_per_atom": 0, "magnetic_order": "none"}, "notes_on_the_results": {"notes": ["Charges from +2 to −2 were calculated, in a supercell of 48 atoms whose images lie 9.8 Å apart. There, at one mean-value k-point, away from Γ, VASP relaxed 18 defect structures with PBEsol, and then, with r²SCAN, the best at each charge that the defect held. A relaxation stops, often at its first step in the second functional, once it is predicted to gain under 4 meV more in the first or 8 meV in the second, and that gain is counted. One that runs out of steps may have up to 50 meV left. The size correction (after Kumagai and Oba) uses a static permittivity of 25 to 26 by axis. Of three sites it is on the one that is lowest at a charge of 0, by 0.40 and 0.67 eV in PBEsol. Its other charges were started only there, and on another site its levels may differ. Of the eight sites that As has, only three were calculated.", "The band edges are HSE06's, by our DFT code, 1.1 eV apart. Aligned by the mean electrostatic potential, HSE06's valence-band top lies 0.16 eV below r²SCAN's, and its conduction-band bottom 0.09 eV above r²SCAN's, whose gap is 0.80 eV with the supercell's settings. Unless it is said below, a deep level stays put while those edges move, so its depth changes by that edge's shift.", "The defect's levels aren't settled, since the search for a trapped hole found only one that has at most a quarter of its orbital on any one atom, and whose depth this method can't give.", "What follows is what came out all the same, and none of it is settled. As the Fermi level rises through the gap, the defect's charge goes from 0 to −2. (0/−2) isn't settled: at a charge of −1, its hole might trap itself in so polar a crystal, and no distortion that would trap it was calculated. Whatever that state's energy, the charges 0 and −2 cross 1.00 eV above the valence-band top and 0.05 eV below the conduction-band bottom. The charge of 0 may not be stable at all, since the state at a charge of −1 may lie lower.", "At a charge of 0, it has 1 As at 1.92 Å, where As had 1 As at 2.49 Å, and lies 0.8 Å off the site. At a charge of −2, it has 3 La at 2.28 Å, where As had 1 As at 2.49 Å (of which 1 As is now 2.99 Å away), and lies 1.3 Å off the site, and one As atom has moved 0.7 Å towards the defect's site.", "Formation energy, not settled: 2.45 eV with the Fermi level in mid-gap (2.45 eV at the valence-band top and 2.35 eV at the conduction-band bottom), under the conditions of growth that favour the defect most, with chemical potentials, counted from the elements at 0 K, of −1.03 eV for N and −0.03 eV for As, in equilibrium with N₂ gas at 1000 K and 1 bar and solid LaAs from the Materials Project.", "Much of the conduction-band bottom lies on La, whose 4f levels r²SCAN misplaces, so the defect's levels are less sure than usual.", "These further numbers aren't settled. States at a charge of +1 and −1 aren't counted, since a carrier might trap itself more deeply. If they are counted, then by r²SCAN's own states, at +2, +1, 0, −1 and −2, (+1/0) lies 0.16 eV above the valence-band top, and the metastable (−1/−2) lies 0.39 eV below the conduction-band bottom. At a charge of +1 the search for a trapped hole found one that is bound by 0.18 eV, but only 21% of it lies on its leading atom. The distortion that traps the hole costs 0.16 eV, so that its light would peak at 0.71 eV.", "Another form of this crystal is 1 meV per atom lower, so this one may be unstable to a distortion that this supercell can't hold.", "The remaining notes are on the crystal's structure and ground state.", "At its size, the gap in r²SCAN is typically 20 to 40% too narrow, by our tests, and can be under half the real one."], "on_the_method": {"known_error": "This sort of defect wasn't checked systematically, but donors' levels deeper than 0.1 eV were 0.4 eV from measured ones on average, and anion vacancies' 0.6 eV; formation energies were 0.5 eV off for Schottky and Frenkel pairs, nearly all in halides, and a like calculation of neutral oxygen vacancies was 0.8 eV off."}}, "run_times": {"this_property": ["Our DFT code, r²SCAN single point (24 atoms, 16 k-points): 32 s on 4 vCPUs (Intel Xeon).", "Our DFT code, HSE06 single point with band energies (24 atoms, 3×3×3 k-mesh, bands at 3 k-points): 11 min on 32 vCPUs (Intel Xeon).", "Our DFT code, r²SCAN single point with band energies (24 atoms, 36 k-points, bands at 4 k-points): 29 s on 16 vCPUs (Intel Xeon).", "Our DFT code, r²SCAN DFPT Γ-point phonons, permittivity and Born charges with their ground state (24 atoms, 48 k-points, further k-points of its own for the field's response): 14 min on 16 vCPUs (Intel Xeon).", "pydefect, finite-size charge corrections, 29 runs: 2 to 3 s each on 4 vCPUs, summing to 64 s.", "Its runs, timed or not, include those on the perfect crystal, and any on an element, but not those behind its hull of competing phases."]}}